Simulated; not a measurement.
{"material": "R-3m B₁₃C₂(01-12) on Pmmn Cu₃Ge(001)", "family": "joints between two conductors", "design": {"substrate": "Cu3Ge", "film": "B13C2", "fit": 1}, "method": "One abrupt interface between two stoichiometric slabs in vacuum, at 0 K, with the film strained to the substrate. Indices are on the axes of each space group's standard setting. Each crystal was relaxed beforehand in r²SCAN+rVV10 in VASP. The learned potential PET-MAD ranked its faces and endings, and with D3 chose the arrangement, and but for magnetic metals and some other magnets set the film's thinning and inner displacements and each slab's far face, which DFT holds as they are. r²SCAN+rVV10 in our DFT code (PAW, 480 eV, dipole correction) relaxed up to 6 Å on each side of the interface, and the same atoms of each slab alone, for up to three pairs of endings. The values are those of the pair with the highest work of separation less the cost of its two cuts, which is the potential's less what the bare slabs gain in DFT.", "check_against_measurements": {"summary": "The works were compared with published values for 30 pairs. The 6 pairs of solid elements, whose values rest on estimated surface energies, were 0.27 J/m² off (root mean square), but the 24 of a metal on a carbide, nitride or boride, mostly measured as liquid drops and then raised by 28% (the median by which the solid metals' calculated surface energies exceed their liquids' measured surface tensions), were 1.3 J/m² too high on average, and their differences hardly beat predicting none (1.15 against 1.26 J/m²). The work functions of 41 faces, nearly all of elements, were 0.31 eV off, and 0.11 eV too low on average. Works between other compounds, and the distance, are unchecked. About a fifth of the library was added after this comparison: most of its magnets, ordered alloys and semimetals, every crystal of over 24 atoms, and those with Pr, Nd or a noble gas.", "properties": {"work of separation": {"bar": "missed, with an error in a change of 1.18 J/m², against a bar of 0.45 and 1.44 for predicting no change", "least_change_taken_as_resolved": "1.45 J/m²"}, "contact potential": {"bar": "missed, with an error in a change of 0.41 eV, against a bar of 0.30 and 0.82 for predicting no change", "least_change_taken_as_resolved": "0.45 eV"}}}, "warnings": ["Nothing tests how far the two crystals would react in time, or whether this interface could be grown. Other faces, endings or oxygen contents can give very different values."], "substrate": {"formula": "Cu3Ge", "space_group": "Pmmn", "lattice_lengths_A": [4.158, 5.218, 4.519], "face": "(001)", "cells_in_the_ending": 1, "outer_planes_before_relaxing": "Cu₂, CuGe at 0.8 Å, CuGe at 2.3 Å", "on_the_relaxed_bare_face": "each element's outermost atom lies at a depth of 0.0 Å for Cu and 0.3 Å for Ge", "bare_work_function_eV": 4.56}, "film": {"formula": "B13C2", "space_group": "R-3m", "lattice_lengths_A": [5.644, 5.644, 12.078], "face": "(01-12)", "cells_in_the_ending": 1, "outer_planes_before_relaxing": "B₃, C at 0.6 Å, B₂ at 1.0 Å, B₃ at 1.5 Å", "on_the_relaxed_bare_face": "each element's outermost atom lies at a depth of 0.0 Å for B and 0.6 Å for C", "note": "The lattice lengths are the unstrained crystal's, and the bare levels the strained film's.", "bare_work_function_eV": 5.19}, "fit": "3 cells of B₁₃C₂(01-12) on 4 of Cu₃Ge(001), with [01-1-1] along [010], in 86.8 Å² and 231 atoms; the film is strained by +0.8% and −1.8% in the plane and +0.2% along its normal", "values": {"work_of_separation_J_per_m2": 2.82, "shortest_distance_across_A": 1.98, "contact_potential_eV": 0.62}, "standard_errors": {"work_of_separation_J_per_m2": 0.07, "contact_potential_eV": 0.06, "shortest_distance_across_A": 0.01}, "definitions": {"work_of_separation_J_per_m2": "The energy to part the interface into two relaxed slabs, with the film still strained.", "shortest_distance_across_A": "The shortest distance between an atom of the substrate and one of the film.", "contact_potential_eV": "The film's work function less the substrate's, on the bare faces that join.", "standard_errors": "Rough allowances for tied endings, a field in a slab, charge in r²SCAN's bands or a semimetal's gap on the k-mesh. They aren't statistical, and leave out the method's own error."}, "search": ["the learned potential PET-MAD, with D3's dispersion, relaxed 48 placings of 6 pairs of endings, and has a work of separation of 3.20 J/m² for this one", "Cu₃Ge ends, before relaxing and in one cell of its face, in Cu₂, CuGe at 0.8 Å, CuGe at 2.3 Å", "B₁₃C₂ ends, before relaxing and in one cell of its face, in B₃, C at 0.6 Å, B₂ at 1.0 Å, B₃ at 1.5 Å"], "other_endings": ["in the same DFT with Cu₃Ge ending in CuGe, Cu₂ at 0.8 Å, Cu₂ at 2.3 Å, CuGe at 3.0 Å, which ranks 0.06 J/m² behind: contact potential +0.50 eV and work of separation 2.68 J/m², with a bare work function of 4.69 eV for Cu₃Ge and B–Cu nearest across (its joined cell's furthest atom, of Cu, moved 1.42 Å; less sure, for a rearranged joined cell and the start of a reaction or of mixing)", "in the same DFT with B₁₃C₂ ending in B₃, B₃ at 1.2 Å, C at 1.6 Å, B₂ at 2.1 Å, which ranks 0.27 J/m² behind: contact potential +0.53 eV and work of separation 2.80 J/m², with a bare work function of 5.10 eV for B₁₃C₂ and B–Cu nearest across (its joined cell's furthest atom, of Ge, moved 0.99 Å)", "another pair of endings ties with the first, in this ranking or in the potential's alone, so its values could have come first"], "bonding": "shortest distance across 1.98 Å (C–Ge, the film's atom first); contacts within 1.17 times their covalent radii and 0.7 Å of both atoms' shortest: C–Ge 1.2 per nm² at 1.98 Å, B–Cu 31.1 per nm² at 2.06–2.50 Å, C–Cu 4.6 per nm² at 2.11–2.23 Å, B–Ge 1.2 per nm² at 2.18 Å", "structure": {"cell_A": [[0.0, 5.218, 0.0], [-16.63, 0.0, 0.0], [0.0, 0.0, 38.4]], "symbols": "Cu Cu Ge Cu Cu Ge Cu Cu Cu Cu Ge Cu Cu Ge Cu Cu Cu Cu Ge Cu Cu Ge Cu Cu Cu Cu Ge Cu Cu Ge Cu Cu Cu Cu Ge Cu Cu Ge Cu Cu Cu Cu Ge Cu Cu Ge Cu Cu Cu Cu Ge Cu Cu Ge Cu Cu Cu Cu Ge Cu Cu Ge Cu Cu Cu Cu Ge Cu Cu Ge Cu Cu Cu Cu Ge Cu Cu Ge Cu Cu Cu Cu Ge Cu Cu Ge Cu Cu Cu Cu Ge Cu Cu Ge Cu Cu B B B C B B B B B B B C B B B B B B C B B B B B B B C B B B B B B C B B B B B B B C B B B B B B C B B B B B B B C B B B B B B C B B B B B B B C B B B B B B C B B B B B B B C B B B B B B C B B B B B B B C B B B B B B C B B B B B B B C B B B B B B C B B B B B B B C B B B", "substrate_atoms": 96, "positions_from_the_learned_potential_A": [[-10.39, 1.31, 7.53], [-10.4, 3.91, 7.53], [-12.47, 2.61, 7.88], [-12.47, 0.0, 8.04], [-10.4, 2.61, 9.68], [-10.39, 0.0, 9.67], [-12.47, 1.31, 10.29], [-12.48, 3.9, 10.29], [-10.39, 1.3, 11.84], [-10.4, 3.92, 11.84], [-12.47, 2.61, 12.51], [-12.47, 0.0, 12.55], [-10.39, 2.61, 14.03], [-10.39, 0.0, 14.08], [-12.47, 1.29, 14.69], [-12.43, 3.93, 14.75], [-10.4, 1.31, 16.24], [-10.4, 3.88, 17.01], [-12.48, 2.55, 16.78], [-12.47, 0.09, 16.91], [-10.4, 2.43, 19.53], [-10.4, 0.08, 19.11], [-12.69, 1.18, 19.45], [-12.34, 3.78, 18.77], [-6.24, 1.31, 7.53], [-6.24, 3.91, 7.53], [-8.32, 2.61, 7.88], [-8.31, 0.0, 8.04], [-6.24, 2.61, 9.68], [-6.24, 0.0, 9.67], [-8.32, 1.31, 10.29], [-8.32, 3.9, 10.29], [-6.24, 1.3, 11.84], [-6.24, 3.92, 11.84], [-8.32, 2.61, 12.51], [-8.32, 0.0, 12.55], [-6.24, 2.61, 14.03], [-6.24, 0.0, 14.08], [-8.32, 1.3, 14.69], [-8.36, 3.93, 14.75], [-6.19, 1.32, 16.24], [-6.25, 3.9, 16.26], [-8.31, 2.55, 16.78], [-8.32, 0.09, 16.91], [-6.25, 2.57, 18.59], [-6.24, 0.01, 18.43], [-8.11, 1.17, 19.45], [-8.46, 3.79, 18.77], [-2.08, 1.31, 7.53], [-2.08, 3.91, 7.53], [-4.16, 2.61, 7.88], [-4.16, 0.0, 8.04], [-2.08, 2.61, 9.68], [-2.08, 0.0, 9.67], [-4.16, 1.31, 10.29], [-4.16, 3.9, 10.29], [-2.08, 1.3, 11.84], [-2.08, 3.92, 11.84], [-4.16, 2.61, 12.51], [-4.16, 0.0, 12.55], [-2.08, 2.61, 14.03], [-2.08, 0.0, 14.08], [-4.13, 1.3, 14.79], [-4.14, 3.92, 14.81], [-2.08, 1.34, 16.32], [-2.08, 3.89, 16.4], [-4.16, 2.61, 17.03], [-4.11, 0.01, 17.11], [-2.09, 2.49, 18.73], [-2.08, 0.07, 18.58], [-4.3, 1.36, 19.56], [-4.3, 3.91, 19.31], [-14.55, 1.31, 7.53], [-14.55, 3.91, 7.53], [-0.0, 2.61, 7.88], [-16.63, 0.0, 8.04], [-14.55, 2.61, 9.68], [-14.55, 0.0, 9.67], [-0.0, 1.31, 10.29], [-0.0, 3.9, 10.29], [-14.55, 1.3, 11.84], [-14.55, 3.92, 11.84], [0.0, 2.61, 12.51], [0.0, 0.0, 12.55], [-14.55, 2.61, 14.03], [-14.55, 0.0, 14.08], [-0.03, 1.3, 14.79], [-0.02, 3.92, 14.81], [-14.6, 1.31, 16.24], [-14.55, 3.9, 16.26], [-16.63, 2.61, 17.02], [-0.05, 0.01, 17.11], [-14.55, 2.57, 18.6], [-14.55, 0.01, 18.43], [-16.5, 1.36, 19.55], [-16.5, 3.91, 19.31], [-13.18, 1.97, 30.87], [-13.99, 3.36, 30.63], [-12.37, 3.36, 30.63], [-15.95, 1.17, 30.23], [-14.63, 1.88, 30.0], [-11.72, 1.88, 30.01], [-13.18, 4.45, 29.55], [-15.95, 5.11, 29.63], [-13.18, 0.91, 29.5], [-11.73, 3.43, 29.02], [-14.63, 3.43, 29.02], [-15.95, 4.13, 28.58], [-12.29, 1.9, 28.26], [-14.06, 1.9, 28.27], [-13.18, 3.47, 28.04], [-15.95, 4.93, 27.2], [-11.31, 1.26, 26.99], [-15.05, 1.26, 27.0], [-13.18, 4.23, 26.64], [-11.83, 4.96, 26.19], [-14.52, 4.97, 26.19], [-15.95, 2.24, 25.79], [-13.16, 3.11, 25.72], [-15.94, 3.99, 25.66], [-14.52, 1.28, 25.27], [-11.83, 1.27, 25.26], [-13.18, 2.0, 24.81], [-15.05, 4.98, 24.46], [-11.3, 4.99, 24.48], [-15.94, 1.3, 24.22], [-13.19, 2.79, 23.42], [-14.09, 4.33, 23.2], [-12.31, 4.35, 23.25], [-15.93, 2.05, 22.79], [-14.61, 2.81, 22.36], [-11.74, 2.85, 22.46], [-13.18, 0.13, 22.0], [-16.0, 1.05, 21.76], [-13.16, 1.86, 21.9], [-11.73, 4.39, 21.61], [-14.6, 4.36, 21.48], [-15.98, 5.02, 21.05], [-12.22, 2.9, 20.75], [-13.99, 2.88, 20.67], [-13.14, 4.42, 20.55], [-7.64, 1.97, 30.87], [-8.45, 3.36, 30.63], [-6.83, 3.36, 30.63], [-10.41, 1.17, 30.23], [-9.09, 1.88, 30.0], [-6.18, 1.88, 30.01], [-7.64, 4.45, 29.55], [-10.41, 5.11, 29.63], [-7.64, 0.91, 29.5], [-6.19, 3.43, 29.02], [-9.08, 3.43, 29.02], [-10.41, 4.13, 28.58], [-6.75, 1.9, 28.26], [-8.52, 1.9, 28.27], [-7.64, 3.47, 28.04], [-10.4, 4.93, 27.2], [-5.76, 1.26, 26.99], [-9.5, 1.26, 27.0], [-7.63, 4.23, 26.64], [-6.29, 4.96, 26.19], [-8.98, 4.97, 26.19], [-10.41, 2.24, 25.79], [-7.62, 3.11, 25.72], [-10.4, 3.99, 25.66], [-8.97, 1.28, 25.27], [-6.29, 1.27, 25.26], [-7.63, 2.0, 24.81], [-9.5, 4.99, 24.48], [-5.74, 4.98, 24.46], [-10.4, 1.3, 24.25], [-7.61, 2.79, 23.42], [-8.49, 4.35, 23.25], [-6.71, 4.33, 23.2], [-10.4, 2.13, 22.88], [-9.06, 2.86, 22.46], [-6.19, 2.81, 22.36], [-7.62, 0.13, 22.01], [-10.4, 1.15, 21.83], [-7.65, 1.86, 21.9], [-6.2, 4.36, 21.48], [-9.08, 4.4, 21.61], [-10.4, 5.08, 21.17], [-6.82, 2.88, 20.67], [-8.59, 2.9, 20.75], [-7.67, 4.42, 20.56], [-2.09, 1.97, 30.87], [-2.9, 3.36, 30.63], [-1.28, 3.36, 30.63], [-4.86, 1.17, 30.23], [-3.55, 1.88, 30.0], [-0.64, 1.88, 30.01], [-2.09, 4.45, 29.55], [-4.86, 5.11, 29.63], [-2.09, 0.91, 29.5], [-0.64, 3.43, 29.02], [-3.54, 3.43, 29.02], [-4.86, 4.13, 28.58], [-1.2, 1.9, 28.26], [-2.98, 1.9, 28.27], [-2.09, 3.47, 28.04], [-4.86, 4.93, 27.2], [-0.22, 1.26, 26.99], [-3.96, 1.26, 27.0], [-2.09, 4.23, 26.64], [-0.75, 4.96, 26.19], [-3.43, 4.97, 26.19], [-4.87, 2.24, 25.79], [-2.08, 3.11, 25.72], [-4.85, 3.99, 25.66], [-3.43, 1.28, 25.27], [-0.75, 1.27, 25.26], [-2.09, 2.0, 24.82], [-3.95, 4.98, 24.46], [-0.22, 4.98, 24.46], [-4.86, 1.3, 24.22], [-2.09, 2.74, 23.42], [-2.97, 4.29, 23.21], [-1.2, 4.29, 23.21], [-4.87, 2.05, 22.8], [-3.52, 2.78, 22.42], [-0.66, 2.78, 22.42], [-2.09, 0.04, 21.95], [-4.8, 1.05, 21.76], [-2.09, 1.76, 21.92], [-0.67, 4.29, 21.5], [-3.5, 4.29, 21.5], [-4.83, 5.02, 21.05], [-1.2, 2.74, 20.72], [-2.97, 2.74, 20.71], [-2.09, 4.28, 20.46]], "relaxed_positions_A": [[-10.39, 1.31, 7.53], [-10.4, 3.91, 7.53], [-12.47, 2.61, 7.88], [-12.47, 0.0, 8.04], [-10.4, 2.61, 9.68], [-10.39, 0.0, 9.67], [-12.47, 1.31, 10.29], [-12.48, 3.9, 10.29], [-10.39, 1.3, 11.84], [-10.4, 3.92, 11.84], [-12.47, 2.61, 12.51], [-12.47, 0.0, 12.55], [-10.39, 2.61, 14.03], [-10.39, 0.0, 14.08], [-12.47, 1.32, 14.71], [-12.43, 3.93, 14.77], [-10.4, 1.31, 16.24], [-10.4, 3.92, 16.97], [-12.46, 2.54, 16.85], [-12.49, 0.09, 16.88], [-10.4, 2.49, 19.48], [-10.4, 0.11, 19.27], [-12.68, 1.19, 19.48], [-12.34, 3.87, 18.8], [-6.24, 1.31, 7.53], [-6.24, 3.91, 7.53], [-8.32, 2.61, 7.88], [-8.31, 0.0, 8.04], [-6.24, 2.61, 9.68], [-6.24, 0.0, 9.67], [-8.32, 1.31, 10.29], [-8.32, 3.9, 10.29], [-6.24, 1.3, 11.84], [-6.24, 3.92, 11.84], [-8.32, 2.61, 12.51], [-8.32, 0.0, 12.55], [-6.24, 2.61, 14.03], [-6.24, 0.0, 14.08], [-8.32, 1.32, 14.71], [-8.36, 3.93, 14.77], [-6.18, 1.32, 16.26], [-6.24, 3.9, 16.29], [-8.33, 2.54, 16.85], [-8.3, 0.09, 16.88], [-6.26, 2.58, 18.6], [-6.25, 0.02, 18.45], [-8.12, 1.19, 19.48], [-8.46, 3.87, 18.8], [-2.08, 1.31, 7.53], [-2.08, 3.91, 7.53], [-4.16, 2.61, 7.88], [-4.16, 0.0, 8.04], [-2.08, 2.61, 9.68], [-2.08, 0.0, 9.67], [-4.16, 1.31, 10.29], [-4.16, 3.9, 10.29], [-2.08, 1.3, 11.84], [-2.08, 3.92, 11.84], [-4.16, 2.61, 12.51], [-4.16, 0.0, 12.55], [-2.08, 2.61, 14.03], [-2.08, 0.0, 14.08], [-4.13, 1.3, 14.81], [-4.14, 3.93, 14.85], [-2.08, 1.36, 16.33], [-2.08, 3.9, 16.41], [-4.16, 2.63, 17.08], [-4.12, 0.04, 17.12], [-2.08, 2.5, 18.73], [-2.08, 0.07, 18.62], [-4.33, 1.34, 19.59], [-4.26, 3.93, 19.34], [-14.55, 1.31, 7.53], [-14.55, 3.91, 7.53], [-0.0, 2.61, 7.88], [-16.63, 0.0, 8.04], [-14.55, 2.61, 9.68], [-14.55, 0.0, 9.67], [-0.0, 1.31, 10.29], [-0.0, 3.9, 10.29], [-14.55, 1.3, 11.84], [-14.55, 3.92, 11.84], [0.0, 2.61, 12.51], [0.0, 0.0, 12.55], [-14.55, 2.61, 14.03], [-14.55, 0.0, 14.08], [-0.03, 1.3, 14.81], [-0.02, 3.93, 14.85], [-14.61, 1.32, 16.26], [-14.55, 3.9, 16.29], [-16.63, 2.63, 17.08], [-0.04, 0.04, 17.12], [-14.54, 2.58, 18.6], [-14.54, 0.02, 18.46], [-16.47, 1.34, 19.59], [-16.53, 3.93, 19.34], [-13.18, 1.92, 30.97], [-13.99, 3.31, 30.73], [-12.37, 3.31, 30.73], [-15.95, 1.12, 30.33], [-14.63, 1.83, 30.1], [-11.72, 1.84, 30.11], [-13.18, 4.4, 29.65], [-15.95, 5.06, 29.73], [-13.18, 0.87, 29.6], [-11.73, 3.38, 29.12], [-14.62, 3.38, 29.12], [-15.95, 4.08, 28.68], [-12.29, 1.85, 28.36], [-14.06, 1.85, 28.36], [-13.18, 3.42, 28.14], [-15.95, 4.88, 27.3], [-11.3, 1.21, 27.09], [-15.04, 1.21, 27.09], [-13.17, 4.18, 26.74], [-11.83, 4.91, 26.29], [-14.52, 4.92, 26.29], [-15.95, 2.19, 25.88], [-13.16, 3.06, 25.82], [-15.94, 3.94, 25.76], [-14.51, 1.23, 25.36], [-11.83, 1.22, 25.36], [-13.17, 1.96, 24.89], [-15.05, 4.93, 24.56], [-11.3, 4.93, 24.57], [-15.94, 1.26, 24.34], [-13.19, 2.74, 23.5], [-14.1, 4.29, 23.27], [-12.3, 4.3, 23.33], [-15.93, 1.99, 22.89], [-14.62, 2.76, 22.44], [-11.73, 2.79, 22.52], [-13.18, 0.08, 22.08], [-15.99, 0.97, 21.87], [-13.15, 1.8, 21.96], [-11.72, 4.33, 21.68], [-14.61, 4.32, 21.55], [-15.97, 4.98, 21.08], [-12.23, 2.87, 20.8], [-13.98, 2.84, 20.74], [-13.13, 4.35, 20.64], [-7.63, 1.92, 30.97], [-8.44, 3.31, 30.73], [-6.82, 3.31, 30.73], [-10.4, 1.12, 30.33], [-9.09, 1.83, 30.1], [-6.18, 1.84, 30.11], [-7.63, 4.4, 29.65], [-10.4, 5.06, 29.73], [-7.63, 0.87, 29.6], [-6.18, 3.38, 29.12], [-9.08, 3.38, 29.12], [-10.4, 4.08, 28.68], [-6.74, 1.85, 28.36], [-8.52, 1.85, 28.36], [-7.63, 3.42, 28.14], [-10.4, 4.88, 27.3], [-5.76, 1.21, 27.09], [-9.5, 1.21, 27.09], [-7.63, 4.18, 26.74], [-6.29, 4.91, 26.29], [-8.97, 4.92, 26.29], [-10.41, 2.19, 25.88], [-7.62, 3.06, 25.82], [-10.39, 3.94, 25.76], [-8.97, 1.23, 25.36], [-6.29, 1.22, 25.36], [-7.62, 1.96, 24.89], [-9.5, 4.94, 24.57], [-5.74, 4.93, 24.55], [-10.4, 1.26, 24.37], [-7.61, 2.74, 23.5], [-8.5, 4.3, 23.33], [-6.7, 4.29, 23.27], [-10.4, 2.07, 22.98], [-9.07, 2.79, 22.52], [-6.18, 2.76, 22.44], [-7.62, 0.08, 22.08], [-10.4, 0.99, 22.05], [-7.64, 1.8, 21.96], [-6.19, 4.32, 21.54], [-9.08, 4.33, 21.68], [-10.4, 5.03, 21.23], [-6.82, 2.84, 20.74], [-8.57, 2.87, 20.8], [-7.67, 4.35, 20.64], [-2.09, 1.92, 30.97], [-2.9, 3.31, 30.73], [-1.28, 3.31, 30.73], [-4.86, 1.12, 30.33], [-3.55, 1.83, 30.1], [-0.63, 1.84, 30.11], [-2.09, 4.4, 29.65], [-4.86, 5.06, 29.73], [-2.09, 0.87, 29.6], [-0.64, 3.38, 29.12], [-3.54, 3.38, 29.12], [-4.86, 4.08, 28.68], [-1.2, 1.85, 28.36], [-2.98, 1.85, 28.36], [-2.09, 3.42, 28.14], [-4.86, 4.88, 27.3], [-0.22, 1.21, 27.09], [-3.96, 1.21, 27.09], [-2.09, 4.18, 26.74], [-0.74, 4.91, 26.29], [-3.43, 4.92, 26.29], [-4.87, 2.19, 25.88], [-2.07, 3.06, 25.82], [-4.85, 3.94, 25.76], [-3.43, 1.23, 25.36], [-0.74, 1.22, 25.36], [-2.08, 1.95, 24.91], [-3.95, 4.93, 24.55], [-0.21, 4.93, 24.55], [-4.86, 1.26, 24.34], [-2.08, 2.69, 23.5], [-2.98, 4.25, 23.29], [-1.19, 4.25, 23.29], [-4.87, 1.99, 22.89], [-3.52, 2.73, 22.49], [-0.64, 2.73, 22.49], [-2.08, 0.0, 22.04], [-4.81, 0.97, 21.87], [-2.08, 1.72, 21.99], [-0.66, 4.25, 21.57], [-3.51, 4.25, 21.57], [-4.83, 4.98, 21.08], [-1.2, 2.71, 20.79], [-2.97, 2.71, 20.79], [-2.08, 4.23, 20.53]], "largest_force_eV_per_A": 0.066}, "run_times": ["structure search with the learned potential PET-MAD and D3 (231 atoms): 903 s on 16 vCPUs (AMD EPYC).", "r²SCAN+rVV10 relaxation of a slab in our DFT code, 7 runs (96 to 231 atoms): 207 to 2,324 s each on 16 vCPUs (AMD EPYC).", "r²SCAN+rVV10 single point of a slab in our DFT code, 7 runs (96 to 231 atoms): 43 to 621 s each on 16 vCPUs (AMD EPYC)."]}